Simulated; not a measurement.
{"formula": "Cs4KHg3F12", "space_group": "Im-3m", "property": "magnetic ground state among collinear orders", "method": {"name": "r²SCAN", "program": "dft", "known_error": "On oxides and halides that come out as metals without a U in our tests, it told rightly whether a magnet has a net moment or is an antiferromagnet in 25 of 44, and gave moments to 32 of 38 that have no magnetic order. Its competing phases and elements may have used any of our builds. Put on one zero, their energies agreed within 0.13 meV per atom in nine of ten, but about one magnetic run in fifty ended in another state."}, "notes": ["The moments are spins alone, and a site's is that within a sphere whose radius is about 0.4 of its atom's shortest bond.", "A label such as F1 counts that element's sites, in the structure's order.", "The values with spin–orbit coupling rest on a further run, with no atom moved and the spins started along c. All the others leave it out.", "Without a U, r²SCAN can turn an insulating oxide or halide with moments into a metal.", "r²SCAN can give a metal moments that are too large, or that the real one lacks, and can choose the wrong order."], "caution": "Some of these results are doubtful; see the notes after them.", "values": {"magnetic_order": "ferromagnetic", "kind_of_order_is_decided_in_this_method": false, "net_moment_μB_per_formula_unit": 1.0, "magnetisation_T": 0.029, "site_moments_μB": {"Hg": 0.12, "F1": 0.06, "F2": 0.06}, "spin_polarisation_at_fermi_level_percent": -99, "whole_band_gap_of_the_insulating_spin_eV": 3.09, "with_spin_orbit": {"net_spin_moment_μB_per_formula_unit": 0.96}, "without_it_on_the_same_k_points": {"net_spin_moment_μB_per_formula_unit": 1.0}, "list_of_orders": [{"order": "parallel spins", "energy_meV_per_magnetic_atom": 0}, {"order": "no moments", "energy_meV_per_magnetic_atom": 13.2}]}, "structure": {"cell": {"a": 9.269}, "sites": [["Cs", "8c", 0.25, 0.25, 0.25], ["K", "2a", 0, 0, 0], ["Hg", "6b", 0, 0.5, 0.5], ["F", "12d", 0.25, 0, 0.5], ["F", "12e", 0.2709, 0, 0]], "relaxed_in": "r²SCAN", "starting_structure": "a calculated one from the Alexandria database"}, "ground_state": {"method": "r²SCAN", "program": "dft", "energy_above_hull_meV_per_atom": 0}, "notes_on_the_results": {"notes": ["A rougher run with slight opposed spins ended close enough in energy to parallel spins that those may not be the lowest, so the kind of order isn't decided.", "By their coarse meshes of k-points, the list's energies can be several meV off.", "The polarisation is averaged over about 0.1 eV, and is negative since it favours the minority spin.", "The pairs that F bridges at over 140° are Hg–F–Hg at 4.63 Å (180°).", "This is the lowest state found from five collinear starts. The list's distances and energies, per Hg, are from rougher runs with fewer k-points, on the structure relaxed from parallel spins. With the full k-points, and relaxed only where that promised a gain, the best other state lies 16.9 meV per Hg higher. One rougher run, whose opposed spins are slight within the atomic spheres, ended 6.5 meV per Hg above parallel spins, and isn't counted among the other states. So parallel spins may lead by less or not at all.", "The ground state's Fermi level lies about 0.2 eV below a gap of about 2.8 eV, with 1 hole between them for every 20 atoms. A functional without exact exchange, or a high symmetry, can spread out a carrier that the real crystal traps. It is a half-metal, with its gap in the majority spin."]}}